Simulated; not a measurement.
{"formula": "TiSnO3", "space_group": "P2_1/m", "property": "point defect", "of": {"defect": "O vacancy", "site": ["O", "2e", 0.8059, 0.25, 0.3269]}, "method": {"name": "DD-RSH-CAM supercell at one k-point, with the atoms held where r²SCAN+rVV10 left them after a search in PBEsol, and corrected for its size", "program": "Our DFT code for the hybrid's energies, with VASP 6.6.1 for the search and the defect's orbitals, our DFT code for the band gap and the permittivities, and pydefect 0.10.1 for the correction", "known_error": "Seven anion vacancies' levels were 0.2 eV from measured ones on average. Those checks against measurement, and any on this hybrid's levels in the notes, took its energies from VASP, and weren't repeated with our DFT code's, which are used here."}, "notes": ["The remaining notes are on the crystal's structure and ground state.", "The gap in r²SCAN+rVV10 is typically 20 to 30% too narrow, by our tests."], "caution": "Some of these results are doubtful; see the notes after them.", "structure": {"cell": {"a": 6.151, "b": 3.658, "c": 6.702, "beta": 111.4}, "sites": [["Ti", "2e", 0.0178, 0.25, 0.1936], ["Sn", "2e", 0.4196, 0.25, 0.7225], ["O", "2e", 0.0532, 0.25, 0.902], ["O", "2e", 0.3091, 0.25, 0.3865], ["O", "2e", 0.8059, 0.25, 0.3269]], "relaxed_in": "r²SCAN+rVV10", "starting_structure": "a calculated one from the Alexandria database"}, "values": {"host_band_gap_eV": 3.71, "stable_charges": null, "transition_levels": [{"charges": "+2/+1", "above_valence_band_eV": 1.57, "below_conduction_band_eV": 2.15}, {"charges": "+1/-1", "above_valence_band_eV": null, "below_conduction_band_eV": null}]}, "ground_state": {"method": "r²SCAN+rVV10", "program": "our DFT code", "energy_above_hull_meV_per_atom": 68, "magnetic_order": "none"}, "notes_on_the_results": {"notes": ["Charges from +2 to −2 were calculated, in a supercell of 60 atoms whose images lie 9.6 Å apart. There, at one mean-value k-point, away from Γ, VASP relaxed eleven defect structures with PBEsol, and then, with r²SCAN+rVV10, the best at each charge that the defect held. A relaxation stops, often at its first step in the second functional, once it is predicted to gain under 4 meV more in the first or 8 meV in the second, and that gain is counted. One that runs out of steps may have up to 50 meV left. The size correction (after Kumagai and Oba) uses a static permittivity of 11 to 38 by axis. Of three sites it is on the one that is lowest at a charge of +2, by 0.78 and 0.86 eV in PBEsol. Its other charges were started only there, and on another site its levels may differ.", "VASP then ran DD-RSH-CAM on five of the defect's structures and on the perfect cell, with the atoms held. Those are the states that were stable in r²SCAN or might become so, and the hybrid hasn't tested any other charge. The valence-band top is the perfect cell's highest level, moved by r²SCAN's step from its k-point to the true top, and the gap of 3.7 eV is DD-RSH-CAM's by our DFT code. These values leave out spin–orbit coupling, which hardly changes the ground state's gap. DD-RSH-CAM's share of exact exchange falls from 100% at short range to 18% at long range, which is the inverse of the crystal's electronic permittivity, and is half way between at 0.4 Å. Where a band edge is made of d levels whose shell isn't full, DD-RSH-CAM's gap can be far too wide: by 1 to 3 eV in the monoxides from MnO to NiO (Liu et al., 2020, J. Phys.: Condens. Matter 32, 015502). In our tests it is 0.7 eV too wide in TiO₂, whose shell is empty, and in LiCoO₂, whose cobalt has no moment, it is 6.5 eV where HSE06 gives 4.2. Our DFT code then ran each of VASP's DD-RSH-CAM supercells again, with its own PAW files, starting from VASP's spins, and sought no other spin. The hybrid's energies and forces, the potentials for its size corrections and the perfect cell's levels are all our DFT code's. VASP's runs give only the shapes and heights of the defect's orbitals, which decide whether a state counts, and the atoms' shares of the spin.", "At a charge of 0 it was run only without spin, between two states that have spin. So a lower state there may have been missed, and the level that skips it isn't settled.", "As the Fermi level rises through the gap, the defect's charge seems to go from +2 to +1, then −1. (+2/+1) lies 1.57 eV above the valence-band top and 2.15 eV below the conduction-band bottom. (+1/−1) isn't settled, and came out 2.36 eV above the valence-band top and 1.35 eV below the conduction-band bottom. It takes more than one electron at once, but there the charge 0 lies 0.08 eV higher, so near that a negative U isn't shown.", "At a charge of +2, its nearest Ti (at first 1.83 Å away) moves about 0.25 Å outwards. At a charge of +1, with one unpaired electron and 90% of the atoms' spin on one Ti, its nearest Ti (at first 1.83 Å away) moves about 0.15 Å outwards. At a charge of −1, with one unpaired electron and 90% of the atoms' spin on one Ti, its nearest Ti (at first 1.83 Å away) moves about 0.1 Å inwards.", "At a charge of +1, DD-RSH-CAM leaves a force of 1.5 eV/Å, net of any in the perfect cell, on an atom, so that state might gain up to some tenths of an eV by relaxing.", "The remaining notes are on the crystal's structure and ground state.", "Another structure of this formula, one from the Materials Project in space group R-3, lies 41 meV per atom below the crystal."]}, "run_times": {"this_property": ["Our DFT code, r²SCAN DFPT permittivity and Born charges with their ground state (10 atoms, 96 k-points, further k-points of its own for the field's response): 15 s on 16 vCPUs (AMD EPYC).", "Our DFT code, RPA@r²SCAN dielectric matrix at one q-point with its ground state (10 atoms, 9 k-points, 1,260 empty bands, 150 eV screening cutoff): 14 s on 16 vCPUs (AMD EPYC).", "Our DFT code, DD-RSH-CAM single point (10 atoms, 80 k-points): 41 s on 16 vCPUs (Intel Xeon).", "Our DFT code, DD-RSH-CAM's screened stand-in single point with band energies (10 atoms, 80 k-points, bands at 5 k-points): 87 s on 16 vCPUs (Intel Xeon).", "Our DFT code, r²SCAN single point, 2 runs (10 atoms): 5 s (80 k-points) and 7 s (270 k-points) on 4 vCPUs (AMD EPYC).", "Our DFT code, r²SCAN single point with band energies, 2 runs (10 atoms, 80 k-points): 5 s (bands at 19 k-points) and 9 s (bands at 138 k-points) on 4 vCPUs (AMD EPYC).", "Our DFT code, HSE06 single point with band energies (10 atoms, 80 k-points, bands at 5 k-points): 61 s on 16 vCPUs (AMD EPYC).", "Our DFT code, r²SCAN single point with band energies (10 atoms, 128 k-points, bands at 4 k-points): 8 s on 4 vCPUs (AMD EPYC).", "Our DFT code, r²SCAN DFPT Γ-point phonons, permittivity and Born charges with their ground state (10 atoms, 96 k-points, further k-points of its own for the field's response): 33 s on 16 vCPUs (Intel Xeon).", "pydefect, finite-size charge corrections, 22 runs: 2 to 3 s each on 4 vCPUs, summing to 47 s.", "Our DFT code, DD-RSH-CAM single point of a supercell, 6 runs (1 k-point): from 1.8 min (59 atoms) to 4.2 min (59 atoms, spin-polarised) on 4 vCPUs (Intel Xeon), summing to 17 min.", "Its runs, timed or not, include those on the perfect crystal, and the semilocal search for the defect's structures."]}}